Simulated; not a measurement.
{"formula": "Ba2CuAuSb2", "space_group": "P-6m2", "property": "Mössbauer parameters", "of": {"nucleus": "121Sb"}, "method": {"name": "r²SCAN+rVV10", "program": "dft", "known_error": "In our tests its isomer shifts missed 16 measured ones by 0.5 mm/s on average, and its quadrupole couplings missed 83 measured ones of various elements, three of them Sb's, by 10% in the median."}, "notes": ["The parameters are for atoms at rest. Velocities are for the γ ray of 37.13 keV. The coupling is eQVzz, for the ground level's tabulated quadrupole moment Q of −543 mb (Stone, IAEA, INDC(NDS)-0833, 2021). A site's number counts its element's sites in the structure's order.", "The isomer shift is against InSb, from the density at the nucleus by a straight line that is fitted to the measured shifts of 16 sites. In our tests that line put InSb itself at +0.47 mm/s, and not at zero. How well it ranks similar crystals hasn't been tested.", "Spin–orbit coupling is left out, which can move the gradients at and beside Au and Sb. In our tests it moved some heavy elements' by next to nothing, and Bi's in Bi₂Se₃ by over half."], "caution": "The crystal's structure or ground state is in some doubt; see the notes after the results.", "values": {"sites": {"Sb1": {"isomer_shift_mm_per_s": 1.23, "quadrupole_coupling_mm_per_s": 9.27, "Vzz_1e21_V_per_m2": -21.1, "asymmetry": 0, "Vzz_axis": "along c"}, "Sb2": {"isomer_shift_mm_per_s": 1.52, "quadrupole_coupling_mm_per_s": 6.12, "Vzz_1e21_V_per_m2": -14.0, "asymmetry": 0, "Vzz_axis": "along c"}}, "mean_isomer_shift_mm_per_s": 1.38}, "structure": {"cell": {"a": 4.691, "c": 9.384}, "sites": [["Ba", "2g", 0, 0, 0.2487], ["Cu", "1c", "1/3", "2/3", 0], ["Au", "1f", "2/3", "1/3", 0.5], ["Sb", "1d", "1/3", "2/3", 0.5], ["Sb", "1e", "2/3", "1/3", 0]], "relaxed_in": "r²SCAN+rVV10", "starting_structure": "a calculated one from the Open Quantum Materials Database"}, "ground_state": {"method": "r²SCAN+rVV10", "program": "dft", "energy_above_hull_meV_per_atom": 11, "magnetic_order": "none"}, "notes_on_the_results": {"notes": ["By Löwdin's projections, Sb1's valence shell holds 1.56 s and 3.91 p electrons, of which the p orbital along the axis of Vzz holds 1.44 electrons, and the two across it 1.24 each on average; Sb2's valence shell holds 1.55 s and 4.05 p electrons, of which the p orbital along the axis of Vzz holds 1.43 electrons, and the two across it 1.31 each on average. These counts move charge from anions to cations, so they compare only between sites with like neighbours, and to about 0.03 electron. In our tests an imbalance of under 0.2 electron followed the gradient poorly. In a few test crystals an s electron was worth about −19 mm/s of shift, and a p electron +1.", "The remaining notes are on the crystal's structure and ground state.", "The crystal's relaxation began in space group P3m1 with 6 atoms in the primitive cell, and ended within 0.03 Å of the higher symmetry of space group P-6m2.", "The ground state's bands, in r²SCAN+rVV10, touch or overlap only slightly, and that functional can close a real gap.", "Spin–orbit coupling takes the ground state's density of states at the Fermi level from 0.05 to 0.02 per eV per atom."]}, "run_times": {"this_property": ["r²SCAN+rVV10 single point with electric field gradients, 2 runs (6 atoms): 16 s (1,125 k-points) and 24 s (2,700 k-points) on 16 vCPUs (AMD EPYC).", "r²SCAN+rVV10 single point (6 atoms, 576 k-points): 30 s on 4 vCPUs (AMD EPYC).", "Together these used 13 vCPU-minutes."]}}